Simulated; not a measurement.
{"material": "I4/mmm In(101) on Pn-3m Cu₂O(111)", "family": "metals on semiconductors and insulators", "design": {"substrate": "Cu2O", "film": "In", "fit": 1}, "method": "One abrupt interface between two stoichiometric slabs in vacuum, at 0 K, with the film strained to the substrate. Indices are on the axes of each space group's standard setting. Each crystal was relaxed beforehand in r²SCAN+rVV10 in VASP. The learned potential PET-MAD ranked its faces and endings, and with D3 chose the arrangement, and but for magnetic metals and some other magnets set the film's thinning and inner displacements and each slab's far face, which DFT holds as they are. r²SCAN+rVV10 in our DFT code (PAW, 480 eV, dipole correction) relaxed up to 6 Å on each side of the interface, and the same atoms of each slab alone, for up to three pairs of endings. The values are those of the pair with the highest work of separation less the cost of its two cuts, which is the potential's less what the bare slabs gain in DFT. Band edges are those of the unstrained bulk crystals in HSE06, plus any spin–orbit shift from r²SCAN in VASP, lined up by the atoms' potentials in each slab's middle, and followed to the interface along any field there.", "check_against_measurements": {"summary": "The barriers were compared with published measurements on 249 pairs, whatever face was measured and with a pair's two barriers related by its measured gap, and were 0.45 eV off for electrons and 0.53 for holes (root mean square), with the largest misses on wide gaps. Their differences between two substrates under one metal beat predicting none, though for electrons only narrowly without the gaps of over 5 eV, but those between two metals on one substrate didn't: they were 0.44 eV off against 0.38, though 70% of those measured at 0.2 eV or more had the right sign. The works were compared with those of 62 pairs, mostly from liquid drops on ceramics or glass and then raised by 28% (the median by which the solid metals' calculated surface energies exceed their liquids' measured surface tensions), and were 0.76 J/m² too high on average, most of all on nitrides, SiC and diamond, and their differences were worse than predicting none (1.04 against 0.54 J/m²). The dipole is unchecked. Where two metals' barriers were calculated to differ by 0.65 eV or more, the measured difference was typically a third of that, so a ranking of metals is the calculation's, and may not hold in real contacts. The 25 electron barriers that were calculated at 0.6 eV or less, with 1.5 eV or more for holes, were 0.5 eV too low on average. About a fifth of the library was added after this comparison: most of its magnets, ordered alloys and semimetals, every crystal of over 24 atoms, and those with Pr, Nd or a noble gas. Eleven electron barriers with those metals, seven of them Cr's, were then 0.77 eV off, or 0.43 without Cr on BN, which was 2.2 eV too low. Three more were stopped unfinished.", "properties": {"electron barrier": {"bar": "missed, with an error in a change of substrate of 0.63 eV, against a bar of 0.40 and 1.31 for predicting no change", "least_change_taken_as_resolved": "0.65 eV"}, "hole barrier": {"bar": "missed, with an error in a change of substrate of 0.80 eV, against a bar of 0.40 and 1.71 for predicting no change", "least_change_taken_as_resolved": "0.8 eV"}}, "failed": {"a barrier's change between two metals on one substrate": "an error of 0.44 eV, against a bar of 0.40 and 0.38 for predicting no change", "work of separation": "an error in a change of 1.04 J/m², against a bar of 0.45 and 0.54 for predicting no change"}}, "warnings": ["Nothing tests how far the two crystals would react in time, or whether this interface could be grown. Other faces, endings or oxygen contents can give very different values."], "caution": "Some of these results are doubtful; see the notes after them.", "substrate": {"formula": "Cu2O", "space_group": "Pn-3m", "face": "(111)", "cells_in_the_ending": 1, "outer_planes_before_relaxing": "O, Cu₄ at 0.6 Å, O at 1.2 Å, O at 2.4 Å", "on_the_relaxed_bare_face": "each element's outermost atom lies at a depth of 0.0 Å for O and 0.6 Å for Cu", "hse06_gap_eV": 1.95, "r2scan_rvv10_gap_without_spin_orbit_coupling_eV": 0.79, "spin_orbit_coupling_included": true, "bare_ionisation_energy_eV": 5.73, "bare_electron_affinity_eV": 3.78}, "film": {"formula": "In", "space_group": "I4/mmm", "face": "(101)", "cells_in_the_ending": 1, "outer_planes_before_relaxing": "In, In at 2.7 Å", "note": "The lattice lengths are the unstrained crystal's, and the bare levels the strained film's.", "bare_work_function_eV": 3.99}, "fit": "3 cells of In(101) on 1 of Cu₂O(111), with [13-1] along [10-1], in 31.1 Å² and 69 atoms; the film is strained by +4.7% and +4.0% in the plane and −7.4% along its normal", "values": {"electron_barrier_eV": 0.58, "hole_barrier_eV": 1.38, "work_of_separation_J_per_m2": 1.28, "shortest_distance_across_A": 2.69, "interface_dipole_eV": -0.36}, "standard_errors": {}, "definitions": {"electron_barrier_eV": "The substrate's conduction edge less the Fermi level.", "hole_barrier_eV": "The Fermi level less the substrate's valence edge.", "work_of_separation_J_per_m2": "The energy to part the interface into two relaxed slabs, with the film still strained.", "shortest_distance_across_A": "The shortest distance between an atom of the substrate and one of the film.", "interface_dipole_eV": "How far joining raises the film's levels against the substrate's, from where a common vacuum level puts them."}, "search": ["the learned potential PET-MAD, with D3's dispersion, relaxed 32 placings, and has a work of separation of 1.37 J/m² for this one", "Cu₂O ends, before relaxing and in one cell of its face, in O, Cu₄ at 0.6 Å, O at 1.2 Å, O at 2.4 Å"], "other_endings": [], "bonding": "shortest distance across 2.69 Å (In–Cu, the film's atom first); contacts within 1.17 times their covalent radii and 0.7 Å of both atoms' shortest: In–Cu 19.3 per nm² at 2.69–2.78 Å", "structure": {"cell_A": [[5.996, 0.0, 0.0], [-2.998, 5.193, 0.0], [0.0, 0.0, 46.08]], "symbols": "O Cu Cu Cu Cu O O Cu Cu Cu Cu O O Cu Cu Cu Cu O O Cu Cu Cu Cu O O Cu Cu Cu Cu O O Cu Cu Cu Cu O O Cu Cu Cu Cu O O Cu Cu Cu Cu O O Cu Cu Cu Cu O In In In In In In In In In In In In In In In", "substrate_atoms": 54, "positions_from_the_learned_potential_A": [[3.0, 1.24, 6.83], [0.07, 2.38, 7.71], [4.49, 0.47, 7.5], [1.52, 0.44, 7.48], [2.97, 2.92, 7.49], [3.0, 4.71, 7.98], [-0.02, 3.45, 9.27], [3.0, 4.97, 9.82], [1.47, 2.62, 9.94], [-1.5, 2.6, 9.94], [-0.01, 5.18, 9.85], [2.99, 1.71, 10.46], [0.0, 0.0, 11.66], [3.0, 1.73, 12.27], [-1.5, 4.33, 12.27], [1.5, 4.33, 12.27], [-0.0, 1.73, 12.27], [-0.0, 3.46, 12.88], [3.0, 1.73, 14.1], [-0.0, 3.46, 14.72], [4.5, 0.87, 14.72], [1.5, 0.87, 14.72], [3.0, 3.46, 14.72], [0.0, 0.0, 15.33], [0.0, 3.46, 16.55], [0.0, 0.0, 17.16], [1.5, 2.6, 17.16], [-1.5, 2.6, 17.16], [3.0, -0.0, 17.16], [3.0, 1.73, 17.78], [0.0, 0.0, 19.0], [3.0, 1.73, 19.61], [-1.5, 4.33, 19.61], [1.5, 4.33, 19.61], [0.0, 1.73, 19.61], [0.0, 3.46, 20.22], [3.0, 1.73, 21.45], [0.0, 3.46, 22.06], [4.5, 0.87, 22.06], [1.5, 0.87, 22.06], [3.0, 3.46, 22.06], [6.0, 0.0, 22.62], [0.0, 3.47, 23.9], [0.02, 0.0, 24.43], [1.52, 2.59, 24.52], [4.49, 2.59, 24.53], [3.02, 0.03, 24.53], [3.0, 1.74, 25.24], [0.03, 0.01, 26.24], [3.01, 1.79, 27.2], [-1.44, 4.3, 26.74], [1.48, 4.33, 26.7], [0.03, 1.79, 26.73], [0.04, 3.48, 27.43], [0.83, 1.88, 39.25], [4.82, 1.88, 36.66], [5.81, 0.18, 34.19], [0.77, 1.95, 31.69], [2.16, 3.49, 29.21], [3.83, 3.61, 39.25], [1.82, 3.61, 36.66], [2.81, 1.91, 34.19], [3.89, 3.62, 31.72], [1.75, 0.31, 29.2], [3.83, 0.15, 39.25], [1.82, 0.15, 36.66], [-0.19, 3.64, 34.19], [3.76, 0.1, 31.73], [4.77, 1.5, 29.2]], "relaxed_positions_A": [[3.0, 1.24, 6.83], [0.07, 2.38, 7.71], [4.49, 0.47, 7.5], [1.52, 0.44, 7.48], [2.97, 2.92, 7.49], [3.0, 4.71, 7.98], [-0.02, 3.45, 9.27], [3.0, 4.97, 9.82], [1.47, 2.62, 9.94], [-1.5, 2.6, 9.94], [-0.01, 5.18, 9.85], [2.99, 1.71, 10.46], [0.0, 0.0, 11.66], [3.0, 1.73, 12.27], [-1.5, 4.33, 12.27], [1.5, 4.33, 12.27], [0.0, 1.73, 12.27], [0.0, 3.46, 12.88], [3.0, 1.73, 14.1], [0.0, 3.46, 14.72], [4.5, 0.87, 14.72], [1.5, 0.87, 14.72], [3.0, 3.46, 14.72], [0.0, 0.0, 15.33], [0.0, 3.46, 16.55], [0.0, 0.0, 17.16], [1.5, 2.6, 17.16], [-1.5, 2.6, 17.16], [3.0, 0.0, 17.16], [3.0, 1.73, 17.78], [0.0, 0.0, 19.0], [3.0, 1.73, 19.61], [-1.5, 4.33, 19.61], [1.5, 4.33, 19.61], [0.0, 1.73, 19.61], [0.0, 3.46, 20.22], [3.0, 1.73, 21.45], [0.0, 3.46, 22.06], [4.5, 0.87, 22.06], [1.5, 0.87, 22.06], [3.0, 3.46, 22.06], [6.0, -0.0, 22.61], [-0.0, 3.48, 23.9], [0.0, 0.02, 24.42], [1.51, 2.6, 24.54], [4.47, 2.61, 24.55], [3.0, 0.04, 24.54], [2.99, 1.75, 25.27], [-0.0, 0.03, 26.22], [2.94, 1.81, 27.25], [-1.47, 4.33, 26.74], [1.45, 4.34, 26.72], [0.02, 1.81, 26.74], [-0.0, 3.5, 27.44], [0.86, 1.72, 39.17], [4.85, 1.73, 36.58], [5.83, 0.02, 34.11], [0.86, 1.92, 31.71], [2.19, 3.52, 29.24], [3.86, 3.45, 39.17], [1.85, 3.46, 36.58], [2.84, 1.75, 34.11], [3.98, 3.56, 31.72], [1.71, 0.32, 29.23], [3.86, -0.01, 39.17], [1.85, -0.0, 36.58], [-0.16, 3.48, 34.11], [3.83, 0.06, 31.72], [4.77, 1.49, 29.2]], "largest_force_eV_per_A": 0.019}, "notes_on_the_results": {"known_limit": "Against measurements of liquid metals on crystals with a gap, this method's works of separation did worse than predicting no change. They are those of ideal, clean faces, and can be many times the measured ones, above all on diamond, SiC and nitrides. ", "warnings": ["The calculated cell of In differs in shape from its measured one by over 5%, so the fit and the strains may not be the real crystal's."]}, "run_times": ["structure search with the learned potential PET-MAD and D3 (69 atoms): 134 s on 16 vCPUs (AMD EPYC).", "r²SCAN+rVV10 potentials and edges of a bulk crystal in our DFT code (6 atoms): 6 s on 16 vCPUs (AMD EPYC).", "HSE06 band edges of a bulk crystal in our DFT code (6 atoms): 9 s on 16 vCPUs (AMD EPYC).", "r²SCAN+rVV10 relaxation of a slab in our DFT code, 3 runs (15 to 69 atoms): 50 to 172 s each on 16 vCPUs (AMD EPYC, Intel Xeon).", "r²SCAN+rVV10 single point of a slab in our DFT code, 3 runs (15 to 69 atoms): 11 to 305 s each on 16 vCPUs (AMD EPYC, Intel Xeon)."]}